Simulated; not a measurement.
{"formula": "Fr2VOF4·H2O", "space_group": "C2/c", "property": "magnetic ground state among collinear orders", "method": {"name": "r²SCAN+U (U = 1 eV on V)", "program": "dft", "known_error": "On oxides and halides with a U in our tests, it told rightly whether a magnet has a net moment or is an antiferromagnet in 158 of 184, missed measured ordered moments by 0.3 μB on average, and gave an order to 10 of 11 that really have none."}, "notes": ["The moments are spins alone, and a site's is that within a sphere whose radius is about 0.4 of its atom's shortest bond.", "A label such as O1 counts that element's sites, in the structure's order.", "The values with spin–orbit coupling rest on a further run, with no atom moved and the spins started along c. All the others leave it out.", "Nearly all the compounds of Fr from which the hull is built are copies of like elements' compounds, so a missing competing phase is likelier than usual.", "In our tests on five chlorides and bromides, the gap in r²SCAN with a U was up to 1.5 eV too narrow. We have tested no fluoride, whose gap may be several eV too narrow.", "A U can give moments to a compound with one d electron that really has none, as it does the metal SrVO₃, and VO₂, whose ions really pair."], "caution": "Some of these results are doubtful; see the notes after them.", "structure": {"cell": {"a": 6.591, "b": 15.721, "c": 7.071, "beta": 92.72}, "sites": [["Fr", "4e", 0, 0.0532, 0.25], ["Fr", "4e", 0, 0.7531, 0.25], ["V", "4e", 0, 0.3715, 0.25], ["O", "4e", 0, 0.2682, 0.25], ["O", "4e", 0, 0.5156, 0.25], ["H", "8f", 0.0427, 0.449, 0.8585], ["F", "8f", 0.1662, 0.39, 0.0334], ["F", "8f", 0.2346, 0.3927, 0.4134]], "relaxed_in": "r²SCAN+U (U = 1 eV on V)", "starting_structure": "a guess, made by putting other elements into another crystal's structure, with its cell estimated from like compounds, by learned potentials and a fit to DFT's volumes"}, "values": {"magnetic_order": "ferromagnetic", "kind_of_order_is_decided_in_this_method": false, "net_moment_μB_per_formula_unit": 1.0, "magnetisation_T": 0.064, "site_moments_μB": {"V": 0.74, "O1": -0.11}, "with_spin_orbit": {"sizes_of_spin_moments_μB": {"V": 0.74}, "net_spin_moment_μB_per_formula_unit": 1.0}, "without_it_on_the_same_k_points": {"sizes_of_spin_moments_μB": {"V": 0.74}, "net_spin_moment_μB_per_formula_unit": 1.0}}, "ground_state": {"method": "r²SCAN+U", "program": "dft", "energy_above_hull_meV_per_atom": 0}, "notes_on_the_results": {"notes": ["The lowest orders that were compared lie within 1 meV per magnetic atom of each other, so in this method the crystal would order only below about 10 K, if at all, unless other pairs of spins couple more strongly.", "The magnetic order is undecided, since the lowest states are too close to rank with confidence. One of them has opposed spins and no net moment, and the values are for another.", "This is the lowest state found from ten collinear starts. The gap depends on the order: in r²SCAN+U and on the same k-points, another state, with opposed spins and no net moment, has a gap that is 0.07 eV wider.", "The electrons with a U may settle in several states, and this is the lowest that a search found in this cell."]}}